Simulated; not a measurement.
{"formula": "LiP4N7", "space_group": "Pmn2_1", "property": "band gap", "method": {"name": "HSE06, without phonons or spin–orbit coupling, but for the values that name the coupling", "program": "dft", "known_error": "In our tests on crystals other than halides to which it gave 4 to 6 eV, HSE06 missed 14 measured band gaps by 0.4 eV on average, nearly always too narrow, and 28 edges of absorption by as much, either way."}, "notes": ["HSE06's band edges were sought on its k-mesh, at points where the ground state's bands lie at or near their edges, and where its own levels pointed to a narrower gap. So a place that symmetry doesn't fix is usually taken from those bands, and is only rough.", "Coordinates of k are in the reciprocal axes of the conventional cell."], "caution": "The crystal's structure or ground state is in some doubt; see the notes after the results.", "structure": {"cell": {"a": 12.015, "b": 4.908, "c": 4.646}, "sites": [["Li", "2a", 0, 0.1631, 0], ["P", "4b", 0.1185, 0.6672, 0.2453], ["P", "4b", 0.2497, 0.8228, 0.7168], ["N", "2a", 0, 0.7664, 0.1336], ["N", "4b", 0.1371, 0.7338, 0.5767], ["N", "4b", 0.1401, 0.3528, 0.1636], ["N", "4b", 0.2175, 0.8682, 0.0733]], "relaxed_in": "r²SCAN", "starting_structure": "a calculated one from the Alexandria database"}, "values": {"band_gap_eV": 5.73, "gap_type": "indirect", "valence_top_at": "zone-boundary point k = (0.5, 0.5, 0.5)", "conduction_bottom_at": "near k = (0.5, 0.17, 0.38)", "least_direct_gap_eV": 5.84, "least_direct_gap_at": "near k = (0.5, 0.15, 0.4)", "band_gap_with_spin_orbit_eV": 5.72}, "ground_state": {"method": "r²SCAN", "program": "dft", "energy_above_hull_meV_per_atom": 17, "band_gap_eV": 4.83, "magnetic_order": "none"}, "notes_on_the_results": {"notes": ["The gap with spin–orbit coupling is HSE06's, less the 0.01 eV that the coupling takes from the gap in r²SCAN on this structure.", "The remaining notes are on the crystal's structure and ground state.", "The crystal lies 17 meV per atom above another structure of this formula, one built by analogy with a form of NaP₄N₇, in space group C2/c."]}, "run_times": {"this_property": ["HSE06 single point with band energies (24 atoms, 18 k-points, bands at 9 k-points): 12 s on 16 vCPUs (AMD EPYC).", "r²SCAN+SOC single point with band energies (24 atoms, 32 k-points, with a search for the band edges over many further k-points): 2.8 min on 16 vCPUs (Intel Xeon).", "Together these used 47 vCPU-minutes.", "Of these, the runs added for a study of the band edges with spin–orbit coupling (methods run: r²SCAN+SOC) used 44 vCPU-minutes.", "A calculation may also rest on runs that weren't added for it."]}}